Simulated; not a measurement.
{"formula": "Na2PtH6", "space_group": "Fm-3m", "property": "point defect", "of": {"defect": "Li on Na's site"}, "method": {"name": "DD-RSH-CAM supercell at one k-point, with the atoms held where r²SCAN left them after a search in PBEsol, and corrected for its size", "program": "VASP 6.6.1, with our DFT code for the band gap and the permittivities, and pydefect 0.10.1 for the correction"}, "notes": ["An electron that might trap itself beside it wasn't sought. This Li has no valence electron left to give once the defect's charge is 0, so at +2 the further holes are on the host's atoms. Only the nearest neighbours are listed, so longer bonds may be left out.", "The remaining notes are on the crystal's structure and ground state.", "The gap in r²SCAN is typically 20 to 30% too narrow, by our tests.", "With spin–orbit coupling a gap in r²SCAN is usually too narrow, so it needn't be nearer the real one than the gap without."], "caution": "Some of these results are doubtful; see the notes after them.", "structure": {"cell": {"a": 7.266}, "sites": [["Na", "8c", 0.25, 0.25, 0.25], ["Pt", "4a", 0, 0, 0], ["H", "24e", 0.2251, 0, 0]], "relaxed_in": "r²SCAN", "starting_structure": "a calculated one from the Materials Project"}, "values": {"host_band_gap_eV": 6.06, "stable_charges": null, "transition_levels": [{"charges": "+2/0", "above_valence_band_eV": null, "below_conduction_band_eV": null}]}, "ground_state": {"method": "r²SCAN", "program": "our DFT code", "energy_above_hull_meV_per_atom": 0, "magnetic_order": "none"}, "notes_on_the_results": {"notes": ["Charges from +2 to −2 were calculated, in a supercell of 72 atoms whose images lie 10.3 Å apart. There, at one mean-value k-point, away from Γ, VASP relaxed 17 defect structures with PBEsol, and then, with r²SCAN, the best at each charge that the defect held. A relaxation stops, often at its first step in the second functional, once it is predicted to gain under 4 meV more in the first or 8 meV in the second, and that gain is counted. One that runs out of steps may have up to 50 meV left. The size correction (after Kumagai and Oba) uses a static permittivity of 6.6.", "VASP then ran DD-RSH-CAM on four of the defect's structures and on the perfect cell, with the atoms held. Those are the states that were stable in r²SCAN or might become so, and the hybrid hasn't tested any other charge. The valence-band top is the perfect cell's highest level, moved by r²SCAN's step from its k-point to the true top, and the gap of 6.1 eV is DD-RSH-CAM's by our DFT code. These values leave out spin–orbit coupling, which narrows the ground state's gap by 0.15 eV. DD-RSH-CAM's share of exact exchange falls from 100% at short range to 32% at long range, which is the inverse of the crystal's electronic permittivity, and is half way between at 0.4 Å. Where a band edge is made of d levels whose shell isn't full, DD-RSH-CAM's gap can be far too wide: by 1 to 3 eV in the monoxides from MnO to NiO (Liu et al., 2020, J. Phys.: Condens. Matter 32, 015502). In our tests it is 0.7 eV too wide in TiO₂, whose shell is empty, and in LiCoO₂, whose cobalt has no moment, it is 6.5 eV where HSE06 gives 4.2.", "The study in r²SCAN has these doubts. A hole traps itself beside it by 1.14 eV, and in the perfect crystal by 1.07 eV, so the defect hardly binds it, and the energy and levels at a charge of +1 aren't counted. Whether a charge more positive than 0 is stable isn't known, since that turns on an energy that this method can't give. The hybrid ran only on its structures, so a level beside a charge of +1 isn't settled here either.", "As the Fermi level rises through the gap, the defect's charge seems to go from +2 to 0. (+2/0) isn't settled, and came out 2.09 eV above the valence-band top and 3.97 eV below the conduction-band bottom. It takes more than one electron at once (negative U), and there the charge +1 lies 0.76 eV higher. No negative state was found to be stable in the gap.", "Counting from the valence-band top, the study from r²SCAN's energies, in HSE06's gap of 4.6 eV, has (+2/+1) at 0.94 eV; (+1/0) at 1.14 eV. That puts (+2/+1) 3.66 eV and (+1/0) 3.47 eV below HSE06's conduction-band bottom. That study's energy at a charge of +1 isn't plain r²SCAN's, whose self-interaction tends to spread a carrier. The trapped hole's energy is taken from its orbital, as calculated in the same structure without that carrier. Not all of that study's levels are settled.", "At a charge of 0, it has 12 H at 2.49 to 2.56 Å, where Na had 12 H at 2.58 Å. At a charge of +2, it has 12 H at 1.97 to 2.75 Å, where Na had 12 H at 2.58 Å, and lies 0.8 Å off the site, and one H atom has moved 2.4 Å towards the defect's site.", "At a charge of +2, DD-RSH-CAM leaves a force of 1.0 eV/Å, net of any in the perfect cell, on an atom, so that state might gain up to some tenths of an eV by relaxing. With self-interaction taken out, the study in r²SCAN traps a hole 1.14 eV from the valence-band top, at a charge of +1. Methods can differ by half an eV or more on such a carrier, even on one structure."], "on_the_method": {"known_error": "This sort of defect wasn't checked systematically, but donors' levels deeper than 0.1 eV were 0.4 eV from measured ones on average, and anion vacancies' 0.2 eV."}}, "run_times": {"this_property": ["Our DFT code, r²SCAN DFPT permittivity and Born charges with their ground state (9 atoms, 5×5×5 k-mesh, further k-points of its own for the field's response): 9 s on 4 vCPUs (AMD EPYC).", "Our DFT code, RPA@r²SCAN dielectric matrix at one q-point with its ground state (9 atoms, 2×2×2 k-mesh, 861 empty bands, 150 eV screening cutoff): 16 s on 4 vCPUs (Intel Xeon).", "Our DFT code, DD-RSH-CAM single point (9 atoms, 4×4×4 k-mesh): 10 s on 16 vCPUs (Intel Xeon).", "Our DFT code, DD-RSH-CAM's screened stand-in single point with band energies (9 atoms, 4×4×4 k-mesh, bands at 1 k-point): 18 s on 16 vCPUs (Intel Xeon).", "Our DFT code, r²SCAN single point (9 atoms, 5×5×5 k-mesh): 3 s on 4 vCPUs (Intel Xeon 6975P-C).", "Our DFT code, HSE06 single point with band energies (9 atoms, 4×4×4 k-mesh, bands at 1 k-point): 6 s on 16 vCPUs (Intel Xeon).", "Our DFT code, r²SCAN single point with band energies (9 atoms, 6×6×6 k-mesh, bands at 4 k-points): 5 s on 4 vCPUs (Intel Xeon).", "Our DFT code, r²SCAN DFPT Γ-point phonons, permittivity and Born charges with their ground state (9 atoms, 5×5×5 k-mesh, further k-points of its own for the field's response): 14 s on 4 vCPUs (Intel Xeon).", "pydefect, finite-size charge corrections, 20 runs: 2 to 4 s each on 4 vCPUs (AMD EPYC), summing to 52 s.", "Its runs, timed or not, include those on the perfect crystal, and the semilocal search for the defect's structures."]}}